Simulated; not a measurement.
{"material": "Re on BAs(001)", "family": "semiconductors under one contact", "design": {"semiconductor": "BAs", "face": "(001)", "contact": "Re"}, "name": "Re on BAs(001)", "semiconductor": "BAs", "semiconductor_face": "(001)", "contact": "Re", "contact_structure": "hcp", "contact_space_group": "P6_3/mmc", "spin": "none, so any magnetic order is left out", "terminating_element": null, "segregated_element": null, "method": "Periodic cells of alternating semiconductor and contact, each with two interfaces and its own orientation of the contact, which takes the strain. The learned potential PET-MAD chose each cell's endings and arrangement. Our DFT code then relaxed all but the semiconductor's middle in r²SCAN (PAW, 480 eV). A barrier joins r²SCAN's Fermi level to the bulk's HSE06 band edges through the electrostatic potential in that middle, with spin–orbit coupling in the valence edge. It and the interface energy are means of the cell's two interfaces. The interface energy is against the bulk semiconductor and the strained contact, whose strain energy is the learned potential's, at the chemical potentials given, and against the pure element for any added atoms. A relaxation has settled once its forces are under 0.12 eV/Å and the next step promises under 0.03 eV, or once they are under 0.35 eV/Å and two steps have gained under 0.03 eV.", "check_against_measurements": {"summary": "The calculated electron barriers were compared with 84 published values, for cleanly laid metals and a few silicides on 16 semiconductors, and their difference between two semiconductors under one contact was 0.42 eV off (root mean square), or 0.38 eV without two partly finished cases. Diamond, SiC, GaN and ZnO were then set aside, as their barriers had been 0.6 to 1.2 eV off in separate checks of changing the contact, and on the other eleven it was 0.30 eV off, against 0.58 eV for predicting none, with barriers that were 0.16 eV too low on average, and nearly 0.4 eV on ZnS, ZnTe and CdTe. The difference between two contacts on one III–V crystal was worse than predicting none, and so was that between two nitrides or other such compounds on Si or Ge. On Ge, counting a later comparison, six of the seven contacts that were calculated under 0.35 eV measure 0.49 to 0.60. The ordered alloys, InAs, GaSb, AlSb, AlP, BP, BAs, BeTe, CdSe, the polar faces of CdS, compound contacts on any of these but Si and Ge, hole barriers, interface energies and the effect of changing the face are unchecked.", "properties": {"electron barrier": {"bar": "missed, with an error in a change of 0.42 eV, against a bar of 0.40 and 1.50 for predicting no change, once two partly finished cases are counted", "least_change_taken_as_resolved": "0.45 eV"}}, "failed": {"a barrier's change between two contacts on one III–V crystal": "an error in a change of 0.22 eV, against a bar of 0.40 and 0.17 for predicting no change", "a barrier's change between two nitrides or other such compounds on Si or Ge": "an error in a change of 0.36 eV, against a bar of 0.40 and 0.26 for predicting no change"}}, "notes": ["with one cell, the barrier is that of the arrangement found, and another search could give a different one", "arsenic's chemical potential is against its layers as r²SCAN relaxed them, which lie much further apart than in grey arsenic", "every interface is clean and at 0 K; the search lets the outer 3 to 4 Å of each crystal mix, which for a reactive metal can take up most or all of the contact, as that may be only 11 Å thick", "the search is short and can miss the lowest arrangement, and the barriers have no image lowering or band bending", "the k-mesh is shifted to leave out the zone's centre, so states at a band's very edge aren't sampled; a negative barrier means that the Fermi level lies in the band, and its size is rough", "VASP supplied the band edges' small steps from the k-mesh to the true extrema, and the spin–orbit shift"], "caution": "Some of these results are doubtful; see the notes after them.", "electron_barrier_eV": 1.2, "hole_barrier_eV": 0.56, "hse06_band_gap_eV": 1.76, "interface_energy_J_per_m2": 1.38, "values_are": "means over the cells", "cells_without_a_result": 0, "barrier_standard_error_eV": 0.14, "barrier_standard_error_is": "from the 0.14 eV by which such a contact's cells usually scatter", "chemical_potentials_against_the_elements_eV": {"B": -0.1, "As": -0.1, "Re": 0.0}, "cells": [{"contact_face": "(0001)", "contact_strains_percent": [4.1, 0.2], "area_angstrom2": 68.7, "formula": "As54B48Re60", "electron_barrier_eV": 1.2, "hole_barrier_eV": 0.56, "interface_energy_J_per_m2": 1.38, "k_mesh": [4, 4, 1], "largest_force_eV_per_angstrom": 0.075, "relaxation_settled": true, "thickest_mixed_layer_angstrom": 0.0, "contact_atoms": 60, "contact_atoms_over_3.6_angstrom_from_the_semiconductors": 40, "structure_from_the_learned_potential": {"lattice_angstrom": [[3.384, 6.769, 0.0], [-6.769, 6.769, 0.0], [0.593, -3.988, 34.194]], "species": ["Re", "Re", "Re", "Re", "Re", "Re", "Re", "Re", "Re", "Re", "Re", "Re", "Re", "Re", "Re", "Re", "Re", "Re", "Re", "Re", "As", "As", "As", "As", "As", "As", "B", "B", "B", "B", "B", "B", "As", "As", "As", "As", "As", "As", "B", "B", "B", "B", "B", "B", "As", "As", "As", "As", "As", "As", "B", "B", "B", "B", "B", "B", "As", "As", "As", "As", "As", "As", "B", "B", "B", "B", "B", "B", "As", "As", "As", "As", "As", "As", "B", "B", "B", "B", "B", "B", "As", "As", "As", "As", "As", "As", "B", "B", "B", "B", "B", "B", "As", "As", "As", "As", "As", "As", "B", "B", "B", "B", "B", "B", "As", "As", "As", "As", "As", "As", "B", "B", "B", "B", "B", "B", "As", "As", "As", "As", "As", "As", "Re", "Re", "Re", "Re", "Re", "Re", "Re", "Re", "Re", "Re", "Re", "Re", "Re", "Re", "Re", "Re", "Re", "Re", "Re", "Re", "Re", "Re", "Re", "Re", "Re", "Re", "Re", "Re", "Re", "Re", "Re", "Re", "Re", "Re", "Re", "Re", "Re", "Re", "Re", "Re"], "cartesian_positions_angstrom": [[-1.229, 10.032, -13.2], [2.156, 6.648, -13.2], [-3.955, 10.72, -13.204], [-0.57, 7.336, -13.204], [0.084, 4.623, -13.17], [-3.3, 8.007, -13.17], [-2.654, 5.297, -13.152], [0.731, 1.912, -13.152], [-5.312, 6.017, -13.138], [-1.927, 2.632, -13.138], [0.973, 7.793, -11.156], [-2.411, 11.178, -11.156], [-1.056, 5.833, -11.139], [-4.441, 9.217, -11.139], [-1.73, 8.478, -11.101], [1.655, 5.094, -11.101], [-0.336, 3.079, -10.947], [-3.72, 6.464, -10.947], [-6.552, 7.031, -10.926], [-3.168, 3.646, -10.926], [-3.437, 8.238, -9.038], [-0.053, 4.854, -9.038], [-3.327, 12.042, -8.997], [0.057, 8.658, -8.997], [-0.003, 1.689, -8.896], [-3.387, 5.074, -8.896], [-1.692, 8.459, -7.849], [1.692, 5.074, -7.848], [-1.694, 5.068, -7.738], [-5.078, 8.452, -7.739], [-1.688, 1.709, -7.714], [-5.072, 5.093, -7.714], [-5.046, 10.164, -6.6], [-1.662, 6.781, -6.6], [1.661, 6.757, -6.597], [-1.723, 10.142, -6.597], [-1.69, 3.39, -6.537], [-5.074, 6.774, -6.537], [-6.787, 6.765, -5.386], [0.019, 3.392, -5.385], [-0.0, 6.77, -5.378], [-3.402, 3.381, -5.386], [-3.365, 6.776, -5.385], [-3.385, 10.155, -5.378], [-0.0, 1.694, -4.192], [0.003, 5.079, -4.186], [-0.001, 8.462, -4.187], [-3.385, 5.078, -4.192], [-3.381, 8.464, -4.186], [-3.386, 11.846, -4.187], [-5.077, 5.077, -2.992], [-5.077, 8.461, -2.992], [1.692, 5.077, -2.992], [-1.692, 1.692, -2.992], [-1.692, 5.077, -2.992], [-1.692, 8.461, -2.992], [-5.077, 6.769, -1.795], [-5.077, 10.154, -1.795], [1.692, 6.769, -1.795], [-1.692, 3.384, -1.795], [-1.692, 6.769, -1.795], [-1.692, 10.154, -1.795], [-3.384, 3.384, -0.598], [-3.384, 6.769, -0.598], [-3.384, 10.154, -0.598], [-6.769, 6.769, -0.598], [0.0, 3.384, -0.598], [0.0, 6.769, -0.598], [-3.384, 5.077, 0.598], [-3.384, 8.461, 0.598], [-3.384, 11.846, 0.598], [0.0, 1.692, 0.598], [0.0, 5.077, 0.598], [0.0, 8.461, 0.598], [-1.692, 1.692, 1.795], [-1.692, 5.077, 1.795], [-1.692, 8.461, 1.795], [-5.077, 5.077, 1.795], [-5.077, 8.461, 1.795], [1.692, 5.077, 1.795], [-1.692, 3.384, 2.992], [-1.692, 6.769, 2.992], [-1.692, 10.154, 2.992], [-5.077, 6.769, 2.992], [-5.077, 10.154, 2.992], [1.692, 6.769, 2.992], [-6.773, 6.769, 4.188], [-0.0, 3.385, 4.185], [0.003, 6.767, 4.188], [-3.389, 3.383, 4.188], [-3.385, 6.768, 4.184], [-3.382, 10.152, 4.188], [0.001, 1.695, 5.381], [-0.001, 5.074, 5.382], [-0.002, 8.459, 5.388], [-3.385, 5.078, 5.38], [-3.386, 8.458, 5.381], [-3.385, 11.844, 5.387], [-5.078, 8.459, 6.575], [-5.071, 5.095, 6.58], [-1.686, 1.71, 6.578], [-1.695, 5.074, 6.574], [-1.701, 8.44, 6.581], [1.686, 5.056, 6.581], [1.696, 6.77, 7.728], [-1.689, 10.154, 7.728], [-5.067, 6.796, 7.795], [1.677, 3.353, 7.794], [-1.682, 3.411, 7.795], [-1.707, 6.736, 7.793], [0.015, 6.771, 8.907], [-3.37, 10.155, 8.906], [3.372, 6.762, 8.93], [-0.012, 10.147, 8.93], [-3.39, 6.766, 9.048], [-0.006, 3.381, 9.048], [-0.003, 8.455, 10.088], [-3.388, 11.839, 10.088], [0.197, 5.136, 10.187], [-3.188, 8.52, 10.187], [-0.23, 1.63, 10.226], [-3.614, 5.015, 10.226], [1.948, 5.292, 12.113], [-1.437, 8.676, 12.113], [1.388, 8.117, 12.134], [-1.996, 11.502, 12.134], [0.014, 3.34, 12.291], [-3.371, 6.725, 12.291], [-2.634, 4.012, 12.328], [-6.019, 7.397, 12.328], [-0.679, 6.039, 12.346], [-4.063, 9.423, 12.346], [-2.454, 9.914, 14.326], [0.93, 6.529, 14.326], [0.211, 9.187, 14.339], [-3.174, 12.571, 14.339], [-0.461, 1.77, 14.36], [-3.846, 5.155, 14.36], [-4.516, 7.885, 14.393], [-1.132, 4.5, 14.393], [1.563, 3.842, 14.392], [-1.822, 7.226, 14.392], [-1.344, 8.775, 16.61], [-2.03, 11.476, 16.599], [2.04, 5.391, 16.61], [-3.375, 6.722, 16.629], [-6.096, 7.4, 16.588], [1.354, 8.092, 16.599], [-4.042, 9.455, 16.598], [0.01, 3.337, 16.629], [-2.712, 4.015, 16.588], [-0.657, 6.07, 16.598], [-2.476, 9.904, 18.774], [-3.158, 12.604, 18.784], [0.909, 6.52, 18.774], [-4.528, 7.875, 18.754], [-0.466, 1.768, 18.794], [0.227, 9.22, 18.784], [1.59, 3.824, 18.784], [-1.143, 4.49, 18.754], [-3.85, 5.153, 18.794], [-1.794, 7.208, 18.784]]}, "structure_relaxed_in_r2scan": {"lattice_angstrom": [[3.384, 6.769, 0.0], [-6.769, 6.769, 0.0], [0.589, -3.993, 34.273]], "species": ["Re", "Re", "Re", "Re", "Re", "Re", "Re", "Re", "Re", "Re", "Re", "Re", "Re", "Re", "Re", "Re", "Re", "Re", "Re", "Re", "As", "As", "As", "As", "As", "As", "B", "B", "B", "B", "B", "B", "As", "As", "As", "As", "As", "As", "B", "B", "B", "B", "B", "B", "As", "As", "As", "As", "As", "As", "B", "B", "B", "B", "B", "B", "As", "As", "As", "As", "As", "As", "B", "B", "B", "B", "B", "B", "As", "As", "As", "As", "As", "As", "B", "B", "B", "B", "B", "B", "As", "As", "As", "As", "As", "As", "B", "B", "B", "B", "B", "B", "As", "As", "As", "As", "As", "As", "B", "B", "B", "B", "B", "B", "As", "As", "As", "As", "As", "As", "B", "B", "B", "B", "B", "B", "As", "As", "As", "As", "As", "As", "Re", "Re", "Re", "Re", "Re", "Re", "Re", "Re", "Re", "Re", "Re", "Re", "Re", "Re", "Re", "Re", "Re", "Re", "Re", "Re", "Re", "Re", "Re", "Re", "Re", "Re", "Re", "Re", "Re", "Re", "Re", "Re", "Re", "Re", "Re", "Re", "Re", "Re", "Re", "Re"], "cartesian_positions_angstrom": [[-1.25, 10.009, -13.194], [2.134, 6.624, -13.194], [-3.984, 10.69, -13.223], [-0.6, 7.305, -13.223], [0.055, 4.599, -13.162], [-3.329, 7.984, -13.162], [-2.683, 5.26, -13.153], [0.701, 1.876, -13.153], [-5.324, 5.975, -13.16], [-1.939, 2.591, -13.16], [0.922, 7.779, -11.186], [-2.462, 11.163, -11.186], [-1.036, 5.794, -11.151], [-4.42, 9.179, -11.151], [-1.721, 8.471, -11.122], [1.664, 5.087, -11.122], [-0.326, 3.049, -10.979], [-3.711, 6.434, -10.979], [-6.541, 7.054, -10.982], [-3.157, 3.669, -10.982], [-3.437, 8.218, -9.016], [-0.052, 4.834, -9.016], [-3.331, 12.08, -8.999], [0.054, 8.696, -8.999], [-0.001, 1.682, -8.891], [-3.386, 5.066, -8.891], [-1.695, 8.467, -7.856], [1.689, 5.083, -7.856], [-1.692, 5.068, -7.742], [-5.077, 8.452, -7.742], [-1.692, 1.702, -7.728], [-5.077, 5.086, -7.728], [-5.038, 10.167, -6.601], [-1.654, 6.783, -6.601], [1.655, 6.758, -6.595], [-1.73, 10.143, -6.595], [-1.687, 3.386, -6.54], [-5.071, 6.77, -6.539], [-6.787, 6.761, -5.387], [0.023, 3.395, -5.385], [-0.0, 6.771, -5.37], [-3.403, 3.376, -5.387], [-3.361, 6.78, -5.385], [-3.385, 10.156, -5.37], [0.0, 1.693, -4.194], [0.002, 5.079, -4.183], [-0.001, 8.462, -4.182], [-3.384, 5.078, -4.194], [-3.382, 8.463, -4.183], [-3.386, 11.847, -4.182], [-5.077, 5.077, -2.992], [-5.077, 8.461, -2.992], [1.692, 5.077, -2.992], [-1.692, 1.692, -2.992], [-1.692, 5.077, -2.992], [-1.692, 8.461, -2.992], [-5.077, 6.769, -1.795], [-5.077, 10.154, -1.795], [1.692, 6.769, -1.795], [-1.692, 3.384, -1.795], [-1.692, 6.769, -1.795], [-1.692, 10.154, -1.795], [-3.384, 3.384, -0.598], [-3.384, 6.769, -0.598], [-3.384, 10.154, -0.598], [-6.769, 6.769, -0.598], [0.0, 3.384, -0.598], [0.0, 6.769, -0.598], [-3.384, 5.077, 0.598], [-3.384, 8.461, 0.598], [-3.384, 11.846, 0.598], [0.0, 1.692, 0.598], [0.0, 5.077, 0.598], [0.0, 8.461, 0.598], [-1.692, 1.692, 1.795], [-1.692, 5.077, 1.795], [-1.692, 8.461, 1.795], [-5.077, 5.077, 1.795], [-5.077, 8.461, 1.795], [1.692, 5.077, 1.795], [-1.692, 3.384, 2.992], [-1.692, 6.769, 2.992], [-1.692, 10.154, 2.992], [-5.077, 6.769, 2.992], [-5.077, 10.154, 2.992], [1.692, 6.769, 2.992], [-6.774, 6.769, 4.188], [0.001, 3.386, 4.181], [0.005, 6.771, 4.188], [-3.39, 3.385, 4.188], [-3.384, 6.77, 4.181], [-3.38, 10.155, 4.188], [0.002, 1.697, 5.376], [0.001, 5.075, 5.376], [0.0, 8.462, 5.389], [-3.383, 5.082, 5.376], [-3.383, 8.459, 5.376], [-3.384, 11.847, 5.389], [-5.075, 8.462, 6.563], [-5.065, 5.102, 6.578], [-1.68, 1.717, 6.578], [-1.691, 5.077, 6.563], [-1.701, 8.443, 6.58], [1.683, 5.058, 6.58], [1.694, 6.776, 7.729], [-1.69, 10.16, 7.729], [-5.063, 6.808, 7.795], [1.68, 3.347, 7.788], [-1.679, 3.423, 7.795], [-1.704, 6.731, 7.788], [0.012, 6.769, 8.916], [-3.373, 10.153, 8.917], [3.372, 6.77, 8.932], [-0.012, 10.155, 8.932], [-3.378, 6.767, 9.054], [0.006, 3.383, 9.054], [-0.014, 8.458, 10.078], [-3.398, 11.843, 10.078], [0.236, 5.135, 10.192], [-3.148, 8.52, 10.192], [-0.236, 1.639, 10.209], [-3.621, 5.024, 10.209], [1.985, 5.317, 12.183], [-1.4, 8.702, 12.183], [1.351, 8.15, 12.164], [-2.034, 11.535, 12.164], [0.008, 3.362, 12.322], [-3.376, 6.746, 12.322], [-2.663, 4.045, 12.336], [-6.048, 7.429, 12.336], [-0.682, 6.011, 12.363], [-4.067, 9.396, 12.363], [-2.481, 9.917, 14.337], [0.904, 6.533, 14.337], [0.191, 9.182, 14.349], [-3.194, 12.566, 14.349], [-0.474, 1.76, 14.355], [-3.858, 5.145, 14.355], [-4.534, 7.888, 14.41], [-1.149, 4.503, 14.41], [1.546, 3.841, 14.384], [-1.838, 7.226, 14.384], [-1.354, 8.748, 16.68], [-2.03, 11.463, 16.68], [2.03, 5.364, 16.68], [-3.368, 6.702, 16.69], [-6.091, 7.38, 16.644], [1.355, 8.079, 16.68], [-4.039, 9.427, 16.657], [0.017, 3.317, 16.69], [-2.707, 3.996, 16.644], [-0.655, 6.043, 16.657], [-2.498, 9.899, 18.793], [-3.158, 12.606, 18.784], [0.887, 6.515, 18.793], [-4.542, 7.884, 18.767], [-0.469, 1.775, 18.813], [0.227, 9.221, 18.784], [1.57, 3.828, 18.805], [-1.158, 4.499, 18.767], [-3.854, 5.16, 18.813], [-1.814, 7.212, 18.805]]}}], "notes_on_the_results": {"notes": ["in cell 1 the two interfaces together are rich in the semiconductor's anions, as the search could choose among a face's endings and add atoms; a real contact with fewer to draw on could have another barrier", "the chemical potentials given are in the middle of the range that the two crystals allow; the search could add or remove atoms at those, as if from a reservoir, and the interface energy includes what that gained; had the two crystals been their only source, with pure elements left over, the same cells would give about 1.4 J/m², or less if those elements reacted in turn"]}, "run_times": ["structure search with the learned potential PET-MAD (162 atoms): 741 s on 16 vCPUs (AMD EPYC).", "r²SCAN relaxation in our DFT code (162 atoms): 249 s on 16 vCPUs (AMD EPYC).", "r²SCAN single point in our DFT code (162 atoms): 939 s on 16 vCPUs (AMD EPYC)."]}